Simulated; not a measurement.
{"formula": "Pt6CuZn5", "space_group": "Immm", "property": "Bader charges", "method": {"name": "r²SCAN, with Bader's analysis of the density", "program": "our DFT code", "known_error": "In our tests on over 100 crystals, our DFT code's and VASP's mean charges of an element differed by 0.01 e in the median, and by about 0.3 e at most, in perchlorates, where our DFT code's match a calculation with all the electrons."}, "notes": ["A Bader charge is not an oxidation state: in a salt it's usually smaller, and in an alloy it also counts how the atoms share the space.", "Our own script averages the atoms' charges, and gives any maximum of the density on a bond between two like atoms of a non-metal or metalloid to those atoms.", "Electrons between the atoms, as in an electride, count as an atom's unless the density has a maximum there.", "The values leave out spin–orbit coupling."], "structure": {"cell": {"a": 4.03, "b": 6.901, "c": 12.093}, "sites": [["Pt", "4g", 0, 0.2525, 0], ["Pt", "8l", 0, 0.2489, 0.3333], ["Cu", "2b", 0, 0.5, 0.5], ["Zn", "2c", 0.5, 0.5, 0], ["Zn", "4i", 0, 0, 0.1627], ["Zn", "4j", 0.5, 0, 0.3323]], "relaxed_in": "r²SCAN", "starting_structure": "a calculated one from the Alexandria database"}, "values": {"mean_charges_e": {"Pt": -0.63, "Cu": 0.36, "Zn": 0.68}, "mean_basin_volumes_Å3": {"Pt": 18.0, "Cu": 10.4, "Zn": 10.0}}, "ground_state": {"method": "r²SCAN", "program": "our DFT code", "energy_above_hull_meV_per_atom": 0, "magnetic_order": "none"}, "run_times": {"this_property": ["Our DFT code, r²SCAN single point with Bader charges (12 atoms, 480 k-points): 41 s on 4 vCPUs (AMD EPYC)."]}}